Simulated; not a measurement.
{"formula": "Mg2In3Bi", "space_group": "P-1", "property": "Bader charges", "method": {"name": "r²SCAN, with Bader's analysis of the density", "program": "our DFT code", "known_error": "In our tests on over 100 crystals, our DFT code's and VASP's mean charges of an element differed by 0.01 e in the median, and by about 0.3 e at most, in perchlorates, where our DFT code's match a calculation with all the electrons."}, "notes": ["Sites are numbered by element in the order of the structure's list, and are given only where an element's atoms differ by 0.05 e or more.", "A Bader charge is not an oxidation state: in a salt it's usually smaller, and in an alloy it also counts how the atoms share the space.", "Our own script averages the atoms' charges, and gives any maximum of the density on a bond between two like atoms of a non-metal or metalloid to those atoms.", "Electrons between the atoms, as in an electride, count as an atom's unless the density has a maximum there.", "The values leave out spin–orbit coupling."], "caution": "The crystal's structure or ground state is in some doubt; see the notes after the results.", "structure": {"cell": {"a": 4.645, "b": 6.404, "c": 10.984, "alpha": 76.51, "beta": 84.41, "gamma": 80.91}, "sites": [["Mg", "2i", 0.1716, 0.2739, 0.1022], ["Mg", "2i", 0.2762, 0.0794, 0.8085], ["In", "2i", 0.1902, 0.998, 0.3741], ["In", "2i", 0.2539, 0.3336, 0.5412], ["In", "2i", 0.6204, 0.3583, 0.2941], ["Bi", "2i", 0.28, 0.7307, 0.0785]], "relaxed_in": "r²SCAN", "starting_structure": "a calculated one from the Alexandria database"}, "values": {"mean_charges_e": {"Mg": 1.46, "In": -0.36, "Bi": -1.85}, "charges_of_unlike_sites_e": {"In1": -0.52, "In2": -0.27, "In3": -0.29}, "mean_basin_volumes_Å3": {"Mg": 8.2, "In": 30.7, "Bi": 48.1}}, "ground_state": {"method": "r²SCAN", "program": "our DFT code", "energy_above_hull_meV_per_atom": 60, "magnetic_order": "none"}, "notes_on_the_results": {"notes": ["The remaining notes are on the crystal's structure and ground state.", "The crystal's relaxation moved far from the starting structure."]}, "run_times": {"this_property": ["Our DFT code, r²SCAN single point with Bader charges (12 atoms, 336 k-points): 32 s on 16 vCPUs (AMD EPYC)."]}}